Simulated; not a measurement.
{"material": "amorphous SiO₂/largely crystalline HfO₂ with an oxide layer of 75% Ti and 25% Sr", "family": "dipole layers between amorphous silica and largely crystalline hafnia", "design": {"dopant": "Ti", "codopant": "Sr", "share": 25}, "added_cations_1e14_per_cm2": {"Sr": 1.81, "Ti": 5.44}, "method": "Learned potentials made this structure. NEP89 quenched the two films, and PET-MAD relaxed them, and then, with every mass set to 25 u, melted the middle of the stack at 5000 K, held it at 3200 K for 4.5 ps, cooled it to 1400 K in 9 ps and then to 100 K, and relaxed it. r²SCAN at 500 eV (PAW, Γ point, dipole correction) then relaxed it for up to 12 steps, towards 0.12 eV/Å. Atoms tagged 0 stayed where the potentials put them, and those tagged 2 moved as one body. The undoped stacks' and crystalline oxides' values were calculated beforehand in the DFT code, with the same PAW files. A threshold shift is the vacuum step of a blank, which is the same stack with a layer of HfO₂, less this stack's.", "check_against_measurements": "This method missed its check: for six elements, differences between mean shifts were 0.32 V off, where 0.25 was allowed and predicting no change gives 0.44. That supports a large change's direction, and not its size. The other quantities are unchecked. Measured with Sr alone, in other stacks: the most negative of five caps of unknown dose (Kirsch et al., Applied Physics Letters, 2008), whose shifts were 0.25 to 0.6 V in size (Sivasubramani et al., VLSI Symposium 2007). Measured with Ti alone, in other stacks: about +0.25 V for 1 nm of its oxide (Maeng et al., Applied Physics Letters 96, 082905, 2010).", "limits": "There is no silicon channel, gate metal or fixed charge, and the layer was put at the interface by hand. The potentials have no explicit long-range electrostatics. PET-MAD's energies favour large dipoles more than r²SCAN's do, so it probably exaggerates differences between layers. The slab's free faces can set its gap. The melt's height is fixed by an assumed volume for each oxide, which the added thickness mostly repeats.", "note": "This is one small glass. Its step scatters from glass to glass by 0.6 to 1.2 V, depending on the layer, so only the mean of many is a prediction. A state's shares are as the DFT code divides it among the atoms, and another division would give other shares.", "zero_of_the_shifts": "The blank only adds HfO₂ to HfO₂, which should shift nothing, yet its vacuum step lies 0.26 ± 0.05 V from that of the stack with no layer, for an unknown cause. So the zero of these shifts is unsure by about that much, and those from the blank were mostly more negative than the measured ones.", "threshold_shift_of_all_cells_V": {"mean": -0.443, "standard_error": 0.079, "cells": 128, "mean_from_the_stack_with_no_layer": -0.178}, "r2SCAN": {"vacuum_step_hafnia_less_silica_eV": -2.057, "slab_gap_eV": 2.097, "highest_filled_state_shares": {"O": 0.95, "Si": 0.04, "Hf": 0.0, "Sr": 0.01, "Ti": 0.0}, "lowest_empty_state_shares": {"O": 0.19, "Si": 0.0, "Hf": 0.04, "Sr": 0.0, "Ti": 0.76}, "threshold_shift_V": 0.464, "largest_force_left_eV_per_angstrom": 0.062, "dopants": {"Sr": {"effective_coordination_number": 5.01, "oxygen_bond_angstrom": 2.538, "share_of_its_oxygens_on_Si": 0.73, "share_of_its_oxygens_on_Hf": 0.27}, "Ti": {"effective_coordination_number": 4.7, "oxygen_bond_angstrom": 1.903, "share_of_its_oxygens_on_Si": 0.19, "share_of_its_oxygens_on_Hf": 0.69}}, "Si_O_Si_bridges": 42, "oxygens_on_one_Si": 13, "O_O_bonds": 0}, "structure_from_the_learned_potentials": {"cell_angstrom": [10.5, 10.5, 29.0], "elements": "O O O Si O O Si O O Si Si Si O O Si Si O Si O Si O Si Si Si O O Si O Si O O O Si Si O O Si O O Si O O Si O O O O O O O O O O Si O Si Si O O Si O O O O O O O O Si O O O O O O O Hf Hf Hf Hf Hf Hf O Hf O Hf O O O O Hf O Hf O O O Hf O O Hf O O O O O O Hf Hf O O O O Hf Hf O O O O O O O O O O Hf O O O O O Hf Hf Hf Hf O Hf O Hf O O O O O Hf O O O Sr Sr O Ti Ti O Ti O Ti Ti O O O Ti O O O O O", "tags": "1001000010000011101111011111001000101000010000101111001100011000011101012112222121111112122211222211221111112121212121112122212122112222121212211111111111111111111111", "positions_angstrom": [[10.457, 7.879, 12.305], [1.394, 6.51, 7.49], [8.62, 4.161, 5.233], [0.667, 9.328, 12.078], [8.257, 10.079, 8.773], [5.277, 7.773, 5.705], [3.845, 8.242, 6.273], [9.301, 0.424, 6.671], [3.198, 3.846, 15.14], [4.896, 7.31, 8.983], [1.675, 0.043, 8.859], [8.517, 4.153, 8.361], [9.757, 8.275, 7.404], [2.667, 0.768, 7.822], [8.683, 9.875, 10.357], [7.188, 2.068, 11.077], [4.349, 0.136, 11.835], [6.628, 7.547, 6.559], [0.315, 3.96, 10.827], [0.377, 0.518, 14.785], [4.107, 2.303, 10.079], [9.589, 7.211, 11.091], [4.367, 3.67, 6.276], [6.433, 6.656, 15.429], [10.301, 9.966, 10.79], [8.406, 4.851, 9.767], [9.303, 4.318, 11.052], [9.18, 5.799, 11.873], [2.022, 5.938, 6.108], [6.277, 7.185, 8.126], [8.379, 8.294, 10.763], [3.202, 4.806, 6.141], [3.911, 0.792, 6.811], [8.727, 9.536, 7.322], [6.588, 2.407, 9.575], [3.847, 7.892, 7.877], [6.587, 5.923, 18.574], [3.892, 2.138, 5.853], [4.679, 3.568, 7.865], [0.535, 7.675, 8.211], [0.061, 2.708, 6.402], [5.868, 2.17, 12.044], [7.195, 4.681, 5.903], [7.486, 8.92, 6.491], [1.434, 8.998, 8.455], [0.747, 5.16, 5.391], [1.292, 4.392, 18.178], [3.81, 9.864, 6.03], [0.005, 7.092, 9.699], [7.839, 0.551, 11.104], [2.241, 7.729, 14.693], [3.268, 9.361, 16.911], [7.202, 4.192, 7.441], [10.064, 4.243, 6.052], [0.421, 4.352, 13.986], [3.487, 9.553, 10.979], [5.148, 2.332, 8.794], [7.341, 6.294, 5.842], [0.371, 0.977, 8.657], [4.321, 1.758, 11.664], [3.13, 2.506, 12.452], [2.702, 7.331, 5.518], [9.688, 4.899, 7.504], [8.979, 2.593, 8.478], [5.714, 4.137, 5.425], [2.253, 8.919, 11.892], [4.428, 5.987, 9.687], [8.316, 3.114, 11.617], [9.943, 1.676, 7.526], [0.294, 10.305, 13.31], [5.21, 1.019, 7.807], [2.508, 0.108, 10.196], [10.064, 0.854, 23.767], [10.146, 7.023, 19.81], [10.058, 9.6, 20.175], [1.315, 3.247, 21.751], [3.067, 4.664, 22.232], [1.315, 2.002, 23.339], [8.32, 7.246, 23.342], [8.335, 3.019, 19.511], [6.567, 4.666, 22.232], [8.401, 8.105, 19.713], [8.216, 6.44, 18.406], [10.104, 0.335, 18.579], [2.648, 5.06, 12.966], [1.258, 3.015, 19.648], [2.966, 7.074, 19.775], [8.326, 8.496, 21.76], [8.504, 9.41, 18.135], [1.316, 5.775, 21.952], [10.067, 9.911, 22.245], [1.318, 8.496, 21.759], [10.087, 5.593, 18.137], [8.864, 3.813, 17.694], [10.07, 8.543, 23.721], [3.066, 8.545, 23.715], [8.316, 2.0, 23.337], [3.064, 3.297, 23.707], [4.271, 1.246, 17.857], [3.354, 5.975, 14.567], [10.065, 3.296, 23.712], [4.815, 0.526, 21.948], [9.968, 4.349, 20.032], [3.072, 4.293, 20.121], [6.615, 7.134, 19.932], [8.404, 1.426, 18.08], [3.017, 5.569, 18.291], [8.165, 2.512, 16.187], [4.818, 5.779, 21.944], [1.393, 1.76, 14.677], [6.564, 3.296, 23.703], [2.953, 1.726, 19.936], [3.064, 9.913, 22.241], [4.798, 8.082, 19.69], [3.071, 6.102, 23.76], [6.693, 4.486, 19.513], [8.318, 0.523, 21.953], [1.298, 1.505, 18.125], [1.229, 9.583, 18.281], [5.995, 8.291, 15.589], [3.066, 0.856, 23.763], [9.366, 1.021, 15.319], [1.314, 0.524, 21.954], [4.813, 3.252, 21.749], [6.566, 9.914, 22.24], [6.436, 1.827, 19.498], [6.568, 6.102, 23.759], [8.466, 3.913, 14.872], [8.322, 3.247, 21.751], [8.318, 5.776, 21.948], [4.382, 2.491, 16.145], [4.589, 2.822, 19.525], [4.814, 2.002, 23.333], [4.819, 7.249, 23.338], [10.067, 6.101, 23.764], [10.068, 4.662, 22.237], [5.415, 9.306, 18.195], [1.318, 7.248, 23.343], [6.812, 9.692, 20.151], [6.569, 8.544, 23.712], [3.137, 9.626, 20.003], [4.817, 8.501, 21.756], [6.564, 0.856, 23.761], [1.285, 8.162, 19.679], [4.485, 0.665, 15.266], [6.452, 5.881, 16.868], [7.916, 6.735, 14.737], [8.44, 9.089, 15.601], [2.673, 4.615, 10.546], [6.72, 0.219, 16.624], [5.097, 9.798, 16.273], [1.896, 8.281, 16.335], [1.207, 7.064, 17.83], [1.975, 3.405, 13.745], [3.227, 6.385, 16.529], [2.771, 0.326, 18.539], [9.436, 5.342, 14.554], [0.591, 9.696, 15.792], [5.296, 6.064, 14.442], [10.038, 1.818, 19.947], [6.825, 0.16, 18.532], [4.93, 6.263, 18.69], [6.252, 2.85, 16.07], [4.507, 8.579, 10.172], [4.119, 3.783, 17.829], [10.051, 5.878, 16.134]]}, "structure_after_r2SCAN": {"cell_angstrom": [10.5, 10.5, 29.0], "elements": "O O O Si O O Si O O Si Si Si O O Si Si O Si O Si O Si Si Si O O Si O Si O O O Si Si O O Si O O Si O O Si O O O O O O O O O O Si O Si Si O O Si O O O O O O O O Si O O O O O O O Hf Hf Hf Hf Hf Hf O Hf O Hf O O O O Hf O Hf O O O Hf O O Hf O O O O O O Hf Hf O O O O Hf Hf O O O O O O O O O O Hf O O O O O Hf Hf Hf Hf O Hf O Hf O O O O O Hf O O O Sr Sr O Ti Ti O Ti O Ti Ti O O O Ti O O O O O", "tags": "1001000010000011101111011111001000101000010000101111001100011000011101012112222121111112122211222211221111112121212121112122212122112222121212211111111111111111111111", "positions_angstrom": [[10.49, 7.946, 12.334], [1.394, 6.51, 7.49], [8.62, 4.161, 5.233], [0.792, 9.329, 11.971], [8.257, 10.079, 8.773], [5.277, 7.773, 5.705], [3.845, 8.242, 6.273], [9.301, 0.424, 6.671], [3.774, 3.906, 14.962], [4.896, 7.31, 8.983], [1.675, 0.043, 8.859], [8.517, 4.153, 8.361], [9.757, 8.275, 7.404], [2.667, 0.768, 7.822], [8.715, 9.871, 10.341], [7.248, 2.073, 11.037], [4.413, 0.073, 11.783], [6.628, 7.547, 6.559], [0.331, 3.983, 10.659], [0.962, 0.529, 14.658], [4.131, 2.245, 10.057], [9.64, 7.236, 11.105], [4.367, 3.67, 6.276], [7.02, 6.672, 15.168], [10.346, 9.947, 10.74], [8.383, 4.881, 9.757], [9.343, 4.333, 10.984], [9.315, 5.793, 11.862], [2.022, 5.938, 6.108], [6.277, 7.185, 8.126], [8.412, 8.304, 10.799], [3.202, 4.806, 6.141], [3.911, 0.792, 6.811], [8.727, 9.536, 7.322], [6.602, 2.413, 9.56], [3.847, 7.892, 7.877], [7.23, 5.948, 18.303], [3.892, 2.138, 5.853], [4.679, 3.568, 7.865], [0.535, 7.675, 8.211], [0.061, 2.708, 6.402], [5.934, 2.132, 12.022], [7.195, 4.681, 5.903], [7.486, 8.92, 6.491], [1.434, 8.998, 8.455], [0.747, 5.16, 5.391], [1.939, 4.431, 17.874], [3.81, 9.864, 6.03], [0.033, 7.117, 9.713], [7.902, 0.557, 11.102], [2.961, 7.768, 14.369], [3.905, 9.38, 16.639], [7.202, 4.192, 7.441], [10.064, 4.243, 6.052], [0.87, 4.346, 13.722], [3.542, 9.513, 10.907], [5.148, 2.332, 8.794], [7.341, 6.294, 5.842], [0.371, 0.977, 8.657], [4.417, 1.687, 11.604], [3.212, 2.43, 12.345], [2.702, 7.331, 5.518], [9.688, 4.899, 7.504], [8.979, 2.593, 8.478], [5.714, 4.137, 5.425], [2.317, 8.776, 11.726], [4.423, 5.985, 9.672], [8.368, 3.124, 11.565], [9.943, 1.676, 7.526], [0.665, 10.406, 13.164], [5.21, 1.019, 7.807], [2.526, 0.098, 10.195], [10.731, 0.868, 23.46], [10.794, 7.048, 19.512], [10.695, 9.63, 19.86], [1.982, 3.261, 21.444], [3.734, 4.678, 21.926], [1.982, 2.016, 23.032], [8.987, 7.26, 23.035], [8.988, 3.038, 19.242], [7.234, 4.679, 21.925], [9.047, 8.136, 19.401], [8.858, 6.461, 18.125], [10.751, 0.368, 18.252], [3.148, 5.03, 12.794], [1.911, 3.042, 19.336], [3.608, 7.105, 19.473], [8.993, 8.51, 21.453], [9.152, 9.436, 17.816], [1.983, 5.789, 21.645], [10.734, 9.924, 21.938], [1.985, 8.51, 21.452], [10.735, 5.631, 17.836], [9.507, 3.84, 17.431], [10.738, 8.557, 23.415], [3.733, 8.558, 23.408], [8.983, 2.013, 23.03], [3.731, 3.311, 23.4], [4.938, 1.268, 17.591], [4.006, 5.98, 14.276], [10.732, 3.309, 23.406], [5.482, 0.54, 21.641], [10.637, 4.367, 19.741], [3.72, 4.321, 19.825], [7.261, 7.16, 19.642], [9.007, 1.454, 17.84], [3.67, 5.594, 18.001], [8.761, 2.554, 15.966], [5.485, 5.793, 21.637], [1.984, 1.757, 14.652], [7.231, 3.31, 23.396], [3.603, 1.751, 19.658], [3.731, 9.927, 21.934], [5.445, 8.109, 19.388], [3.738, 6.116, 23.454], [7.336, 4.511, 19.25], [8.985, 0.536, 21.646], [1.964, 1.553, 17.824], [1.897, 9.646, 18.027], [6.563, 8.286, 15.315], [3.733, 0.87, 23.456], [9.996, 1.036, 15.262], [1.981, 0.538, 21.647], [5.48, 3.266, 21.442], [7.232, 9.927, 21.934], [7.066, 1.845, 19.229], [7.235, 6.116, 23.453], [8.976, 3.977, 14.654], [8.989, 3.261, 21.444], [8.986, 5.789, 21.642], [4.978, 2.515, 15.888], [5.249, 2.846, 19.244], [5.481, 2.016, 23.026], [5.486, 7.262, 23.032], [10.734, 6.114, 23.458], [10.734, 4.676, 21.93], [6.064, 9.328, 17.895], [1.985, 7.261, 23.036], [7.469, 9.71, 19.848], [7.236, 8.558, 23.406], [3.819, 9.652, 19.719], [5.484, 8.515, 21.45], [7.23, 0.87, 23.454], [1.927, 8.19, 19.373], [5.084, 0.697, 14.994], [7.081, 5.9, 16.6], [8.498, 6.792, 14.494], [9.061, 9.084, 15.279], [2.692, 4.562, 10.419], [7.355, 0.229, 16.324], [5.713, 9.822, 15.982], [2.589, 8.255, 16.024], [1.841, 7.105, 17.535], [2.432, 3.44, 13.692], [3.851, 6.435, 16.234], [3.426, 0.365, 18.278], [9.936, 5.4, 14.295], [1.218, 9.657, 15.557], [5.945, 6.015, 14.153], [10.702, 1.839, 19.628], [7.458, 0.188, 18.226], [5.572, 6.292, 18.407], [6.844, 2.854, 15.869], [4.599, 8.583, 10.122], [4.761, 3.812, 17.563], [10.643, 5.947, 15.847]]}, "run_times": ["melt and quench of 2 cells with the learned potential PET-MAD, 64 runs (166 atoms): 2,059 to 6,243 s each on 4 vCPUs (AMD EPYC, Intel Xeon).", "r²SCAN relaxation, 128 runs (166 atoms): 95 to 902 s each on 16 vCPUs (AMD EPYC, Intel Xeon).", "HSE06 single point, 4 runs (166 atoms): 474 to 616 s each on 16 vCPUs (AMD EPYC)."]}